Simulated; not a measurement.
{"formula": "Na3WF7", "space_group": "Cm", "property": "a calculation that gave no result", "of": {"calculation": "magnetocrystalline anisotropy", "settings": {"functional": "r2SCAN", "self-consistent": false}}, "method": {"name": "magnetocrystalline anisotropy, for the crystal as relaxed in r²SCAN+U (U = 3 eV on W)", "program": "dft"}, "notes": ["The remaining notes are on the crystal's structure and ground state.", "The gap in r²SCAN+U may be too narrow, but a U on Mo or W can also open a gap in a crystal that is really a metal.", "The magnetic orders were compared without spin–orbit coupling, which is strong on W, and can change which is lowest.", "r²SCAN+U can choose the wrong magnetic order, or give one to a crystal that really has none."], "caution": "The crystal's structure or ground state is in some doubt; see the notes after the results.", "structure": {"cell": {"a": 7.501, "b": 7.772, "c": 6.09, "beta": 124.03}, "sites": [["Na", "2a", 0, 0, 0], ["Na", "4b", 0.0264, 0.2718, 0.5683], ["W", "2a", 0.4753, 0, 0.0315], ["F", "2a", 0.1485, 0, 0.7601], ["F", "2a", 0.3575, 0, 0.2674], ["F", "2a", 0.6585, 0, 0.8812], ["F", "4b", 0.1766, 0.3318, 0.3098], ["F", "4b", 0.3952, 0.2304, 0.8357]], "relaxed_in": "r²SCAN+U (U = 3 eV on W)", "starting_structure": "a calculated one from the Alexandria database"}, "ground_state": {"method": "r²SCAN+U", "program": "dft", "energy_above_hull_meV_per_atom": 0, "magnetic_order": "ferromagnetic", "kind_of_order_is_decided_in_this_method": false}, "notes_on_the_results": {"notes": ["The anisotropy is not settled, since second variation couldn't be solved, and self-consistent runs alone aren't made for an order of so low a symmetry. The finest k-mesh has 60 points, with a smearing of 0.05 eV.", "The remaining notes are on the crystal's structure and ground state.", "The magnetic order is undecided, since the lowest states are too close to rank with confidence.", "The gap depends on the order: in r²SCAN+U and on the same k-points, another state, with opposed spins and no net moment, has a gap that is 0.05 eV wider."]}, "run_times": {"this_calculation": ["r²SCAN single point with force-theorem magnetic anisotropy, stopped by an error (11 atoms, 60 k-points, spin-polarised): 21 s on 16 vCPUs (Intel Xeon).", "r²SCAN single point (11 atoms, 60 k-points, spin-polarised): 44 s on 4 vCPUs (Intel Xeon).", "pymatgen, Ewald sums of magnetic dipoles: 1 s on 4 vCPUs (Intel Xeon).", "Together these used 8.6 vCPU-minutes."]}}